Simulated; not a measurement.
{"formula": "PuTa6Cl18", "space_group": "R-3", "property": "Bader charges", "method": {"name": "r²SCAN+U (U = 1 eV on Pu), with Bader's analysis of the density", "program": "our DFT code", "known_error": "In our tests on over 100 crystals, our DFT code's and VASP's mean charges of an element differed by 0.01 e in the median, and by about 0.3 e at most, in perchlorates, where our DFT code's match a calculation with all the electrons."}, "notes": ["Sites are numbered by element in the order of the structure's list, and are given only where an element's atoms differ by 0.05 e or more.", "A Bader charge is not an oxidation state: in a salt it's usually smaller, and in an alloy it also counts how the atoms share the space.", "Our own script averages the atoms' charges, and gives any maximum of the density on a bond between two like atoms of a non-metal or metalloid to those atoms.", "The values leave out spin–orbit coupling.", "The remaining notes are on the crystal's structure and ground state.", "r²SCAN+U can choose the wrong magnetic order, or give one to a crystal that really has none."], "caution": "Some of these results are doubtful; see the notes after them.", "values": {"mean_charges_e": null}, "structure": {"cell": {"a": 9.455, "c": 25.765}, "sites": [["Pu", "3a", 0, 0, 0], ["Ta", "18f", 0.041, 0.1946, 0.5462], ["Cl", "18f", 0.0205, 0.2455, 0.9381], ["Cl", "18f", 0.0479, 0.2286, 0.3917], ["Cl", "18f", 0.0583, 0.2572, 0.1671]], "relaxed_in": "r²SCAN+U (U = 1 eV on Pu)", "starting_structure": "a guess, made by putting other elements into another crystal's structure, and relaxing or resizing it with learned potentials"}, "ground_state": {"method": "r²SCAN+U", "program": "our DFT code", "energy_above_hull_meV_per_atom": 0, "magnetic_order": "ferromagnetic", "kind_of_order_is_decided_in_this_method": false}, "notes_on_the_results": {"notes": ["A run for this analysis departs from the ground state's: a moment differs by 2.00 μB. So one of the two isn't converged, or they are in different states. For that reason its figures, which follow, don't count as the crystal's values.", "Bader charges, in e, as each element's mean: Pu +2.09, Ta +1.51 and Cl −0.62.", "Where an element's atoms differ, their charges by site are: Cl1 −0.68, Cl2 −0.59 and Cl3 −0.59.", "The atoms' regions have mean volumes, in Å³, of: Pu 20.7, Ta 13.6 and Cl 28.4. They leave out 8% of the cell, where the density is under 0.001 electrons per bohr³.", "The remaining notes are on the crystal's structure and ground state.", "The ground state's moments on plutonium are the spins alone, without the orbital moments that spin–orbit coupling brings. The real moments on plutonium, and their order, may be quite different, or they may vanish.", "The magnetic order is undecided, since the lowest states are too close to rank with confidence.", "An order of the f orbitals strains the crystal by up to 0.2% and shifts atoms by up to 0.01 Å, which is averaged out in the structure that is given."]}, "run_times": {"this_property": ["Our DFT code, r²SCAN+U single point with Bader charges (25 atoms, 4×4×4 k-mesh, spin-polarised): 5.8 min on 16 vCPUs (Intel Xeon)."]}}